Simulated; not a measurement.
{"formula": "NaPaCl6", "space_group": "R-3", "property": "band gap", "method": {"name": "HSE06, without phonons or spin–orbit coupling, but for the values that name the coupling", "program": "dft", "known_error": "In our three tests on gaps that end in an empty f level, HSE06 without spin–orbit coupling lay 0 to 1.1 eV above the measured optical gap."}, "notes": ["The change that spin–orbit coupling makes to the gap is from HSE06 made self-consistent with it.", "Coordinates of k are in the reciprocal axes of the conventional cell.", "The remaining notes are on the crystal's structure and ground state.", "Few compounds of Pa have been made, so a missing competing phase is likelier than usual."], "structure": {"cell": {"a": 6.511, "c": 18.308}, "sites": [["Na", "3a", 0, 0, 0], ["Pa", "3b", 0, 0, 0.5], ["Cl", "18f", -0.0156, 0.3121, 0.5805]], "relaxed_in": "r²SCAN+rVV10", "starting_structure": "a guess, made by putting other elements into another crystal's structure, and relaxing or resizing it with learned potentials"}, "values": {"band_gap_eV": 4.33, "gap_type": "direct", "valence_top_at": "zone-boundary point k = (0, 0.5, 1)", "conduction_bottom_at": "zone-boundary point k = (0, 0.5, 1)", "least_direct_gap_eV": 4.33, "band_gap_with_spin_orbit_eV": 4.13, "gap_type_with_spin_orbit": "indirect, but nearly direct", "least_direct_gap_with_spin_orbit_eV": 4.15}, "ground_state": {"method": "r²SCAN+rVV10", "program": "dft", "energy_above_hull_meV_per_atom": 0, "band_gap_eV": 2.99, "band_gap_with_spin_orbit_eV": 2.83, "magnetic_order": "none"}, "notes_on_the_results": {"notes": ["The conduction bands are as low at the zone-boundary point k = (0.5, 0, 0.5), to within 0.01 eV."]}, "run_times": {"this_property": ["HSE06 single point with band energies, 2 runs (8 atoms, bands at 3 k-points): 45 s (16 k-points) and 55 s (50 k-points) on 16 vCPUs (Intel Xeon).", "HSE06+SOC single point with band energies (8 atoms, 16 k-points, bands at 3 k-points): 1.9 min on 16 vCPUs (Intel Xeon).", "Together these used 57 vCPU-minutes."]}}